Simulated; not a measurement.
{"formula": "Fe2P2O7", "space_group": "P-1", "property": "quasiparticle band gap", "method": {"name": "G₀W₀ from r²SCAN, without phonons or spin–orbit coupling, but for the values that name the coupling", "program": "VASP 6.6.1", "known_error": "In our tests on 16 magnetic insulators of 3d metals, G₀W₀ from r²SCAN missed the measured gap, mostly an optical one, by 0.35 eV on average and by 1.1 at worst, and was usually too narrow."}, "notes": ["The d orbitals of Fe are filled as in the ground state, but neither r²SCAN nor G₀W₀ has a U.", "Whether the gap is direct is judged in the zone of the magnetic cell, which is twice as large as the crystal's primitive cell and folds its bands.", "Excitations within a partly filled d shell can absorb light far below this gap.", "VASP gives the quasiparticle levels, in the ground state's magnetic order, and our own scripts extrapolate them in k-points and basis and interpolate them between k-points.", "The remaining notes are on the crystal's structure and ground state.", "r²SCAN+U can choose the wrong magnetic order, or give one to a crystal that really has none."], "caution": "Some of these results are doubtful; see the notes after them.", "structure": {"cell": {"a": 4.503, "b": 5.253, "c": 5.525, "alpha": 103.7, "beta": 97.93, "gamma": 99.09}, "sites": [["Fe", "2i", 0.4826, 0.318, 0.6991], ["P", "2i", 0.0914, 0.784, 0.7868], ["O", "1a", 0, 0, 0], ["O", "2i", 0.2126, 0.3812, 0.3698], ["O", "2i", 0.2757, 0.9351, 0.6355], ["O", "2i", 0.2786, 0.6223, 0.9195]], "relaxed_in": "r²SCAN+U (U = 2.5 eV on Fe)", "starting_structure": "a measured one from the Crystallography Open Database"}, "values": {"band_gap_eV": 4.2, "gap_type": "indirect, but nearly direct", "least_direct_gap_eV": 4.25, "numerical_error_eV": 0.19, "band_gap_with_spin_orbit_eV": 4.2, "band_gap_in_r²SCAN_eV": 1.29, "quasiparticle_weight_at_valence_top": 0.69, "quasiparticle_weight_at_conduction_bottom": 0.7}, "ground_state": {"method": "r²SCAN+U", "program": "our DFT code", "energy_above_hull_meV_per_atom": 0, "band_gap_eV": 3.49, "magnetic_order": "antiferromagnetic"}, "notes_on_the_results": {"notes": ["Other k-points, in another valley or along a flat band, lie so near an edge in energy that whether the gap is direct is too close to tell.", "By their charge within the atoms' spheres, the states at the top are 88% Fe d, and those at the bottom 83% Fe d. In these runs r²SCAN's own gap is 1.29 eV, and these two states lie 1.33 eV apart in it. The electrons' permittivity ε∞, in the RPA on r²SCAN's orbitals, is 3.2 on the finest mesh. The quasiparticles' weights Z are 0.69 at the top and 0.70 at the bottom.", "Convergence: meshes of 8 and 12 k-points, with the screening and the empty bands cut off at 100 eV, put the two edge states 4.39 eV apart. Extrapolating the mesh changes that by +0.03 eV, and extrapolating the basis by −0.21 eV. These steps are numerical, and only their sum is G₀W₀'s gap. The basis's effect was found on a coarse mesh, in the chemical cell with parallel spins, with cutoffs of up to 400 eV, and carried to these states by a fit on their orbitals. The gap's numerical error is about ±0.19 eV, mostly from the basis.", "With spin–orbit coupling and the spins along c, the gap is 4.20 eV. The shifts are those of like states in self-consistent r²SCAN+U, at the edges' k-points and others near them in energy. That run has a U of 4 eV, starts from the collinear filling of the d orbitals, and tries no other."]}, "run_times": {"this_property": ["Our DFT code, r²SCAN+U single point with band energies (22 atoms, 180 k-points, bands at 4 k-points, spin-polarised): 27 s on 16 vCPUs (AMD EPYC)."]}}